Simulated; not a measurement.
{"formula": "Ba4BiAsCl2", "space_group": "P2/m", "property": "band gap", "method": {"name": "HSE06, without phonons or spin–orbit coupling, but for the values that name the coupling", "program": "dft", "known_error": "In our tests on 56 compounds of Tl, Pb or Bi, HSE06 without spin–orbit coupling missed the measured gap by 0.5 eV on average, and was usually too wide."}, "notes": ["The change that spin–orbit coupling makes to the gap is from HSE06 made self-consistent with it.", "In our tests on 16 gaps under 4 eV, HSE06 with the coupling was 0.2 eV narrower than measured on average, and it can be 1 eV narrower in an ionic crystal.", "The remaining notes are on the crystal's structure and ground state.", "The ground state's two gaps alone don't show whether spin–orbit coupling has inverted the bands."], "structure": {"cell": {"a": 7.873, "b": 4.872, "c": 8.469, "beta": 111.07}, "sites": [["Ba", "2m", 0.2402, 0, 0.737], ["Ba", "2n", 0.2443, 0.5, 0.2607], ["Bi", "1a", 0, 0, 0], ["As", "1f", 0, 0.5, 0.5], ["Cl", "1e", 0.5, 0.5, 0], ["Cl", "1g", 0.5, 0, 0.5]], "relaxed_in": "r²SCAN+rVV10", "starting_structure": "a calculated one from the Alexandria database"}, "values": {"band_gap_eV": 1.2, "gap_type": "direct", "valence_top_at": "Γ", "conduction_bottom_at": "Γ", "least_direct_gap_eV": 1.2, "band_gap_with_spin_orbit_eV": 0.89, "least_direct_gap_with_spin_orbit_eV": 0.89}, "ground_state": {"method": "r²SCAN+rVV10", "program": "dft", "energy_above_hull_meV_per_atom": 62, "band_gap_eV": 0.85, "band_gap_with_spin_orbit_eV": 0.57, "magnetic_order": "none"}, "run_times": {"this_property": ["HSE06 single point with band energies, 3 runs (8 atoms): from 17 s (18 k-points, bands at 6 k-points) to 50 s (54 k-points, bands at 6 k-points) on 16 vCPUs (Intel Xeon), summing to 1.9 min.", "HSE06+SOC single point with band energies (8 atoms, 45 k-points, bands at 1 k-point): 4.1 min on 16 vCPUs (Intel Xeon).", "Together these used 96 vCPU-minutes."]}}